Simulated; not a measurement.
{"formula": "Ca2Cu3Ga5", "space_group": "P-4m2", "property": "Bader charges", "method": {"name": "r²SCAN, with Bader's analysis of the density", "program": "our DFT code", "known_error": "In our tests on over 100 crystals, our DFT code's and VASP's mean charges of an element differed by 0.01 e in the median, and by about 0.3 e at most, in perchlorates, where our DFT code's match a calculation with all the electrons."}, "notes": ["Sites are numbered by element in the order of the structure's list, and are given only where an element's atoms differ by 0.05 e or more.", "A Bader charge is not an oxidation state: in a salt it's usually smaller, and in an alloy it also counts how the atoms share the space.", "Our own script averages the atoms' charges, and gives any maximum of the density on a bond between two like atoms of a non-metal or metalloid to those atoms.", "Electrons between the atoms, as in an electride, count as an atom's unless the density has a maximum there."], "structure": {"cell": {"a": 4.249, "c": 10.065}, "sites": [["Ca", "2g", 0, 0.5, 0.2367], ["Cu", "1a", 0, 0, 0], ["Cu", "2g", 0, 0.5, 0.8883], ["Ga", "1b", 0.5, 0.5, 0], ["Ga", "1c", 0.5, 0.5, 0.5], ["Ga", "1d", 0, 0, 0.5], ["Ga", "2g", 0, 0.5, 0.6539]], "relaxed_in": "r²SCAN", "starting_structure": "a calculated one from the Alexandria database"}, "values": {"mean_charges_e": {"Ca": 1.41, "Cu": -0.44, "Ga": -0.3}, "charges_of_unlike_sites_e": {"Cu1": -0.26, "Cu2": -0.53, "Ga1": -0.17, "Ga2": -0.25, "Ga3": -0.25, "Ga4": -0.41}, "mean_basin_volumes_Å3": {"Ca": 14.1, "Cu": 17.2, "Ga": 20.3}}, "ground_state": {"method": "r²SCAN", "program": "our DFT code", "energy_above_hull_meV_per_atom": 75, "magnetic_order": "none"}, "run_times": {"this_property": ["Our DFT code, r²SCAN single point with Bader charges (10 atoms, 486 k-points): 64 s on 4 vCPUs (Intel Xeon)."]}}